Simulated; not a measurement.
{"formula": "Ba2PtO3", "space_group": "Immm", "property": "Seebeck coefficient against doping and temperature", "of": {"carriers": "electrons"}, "method": {"name": "Boltzmann equation at a constant relaxation time, on HSE06's bands with spin–orbit coupling, as our own script fitted them to its levels and r²SCAN's", "program": "The DFT code and BoltzTraP2 26.3.1", "known_error": "In our tests on 16 doped crystals with gaps under 1 eV in r²SCAN, it missed 66 measured coefficients by 20 μV/K in the median, and nine in ten by under 70."}, "notes": ["BoltzTraP2 interpolated the bands from 750 k-points that symmetry leaves distinct, and misses further points near the edges by about 1 meV.", "Each mass is that of one parabolic band with as many electrons and the same conductivity or Seebeck coefficient.", "While one sign of carrier conducts, the coefficient depends on how the relaxation time changes with energy, and not on its length. The second set of values has scattering in proportion to the density of states, which in doped crystals missed measurements by more, nearly always falling short, and sometimes had the wrong sign.", "The highest power factor is sought among the dopings of 10¹⁷ to 10²¹ per cm³ that give the coefficient the carriers' own sign, and leave the Fermi level within 0.5 eV of the gap.", "Doping only moves the Fermi level in the static crystal's bands, which is crude at 10²¹ per cm³. Phonon drag and polarons are left out, and whether the crystal can be so doped or so heated isn't calculated."], "caution": "Some of these results are doubtful; see the notes after them.", "structure": {"cell": {"a": 3.903, "b": 4.079, "c": 13.294}, "sites": [["Ba", "4i", 0, 0, 0.3548], ["Pt", "2a", 0, 0, 0], ["O", "2d", 0.5, 0, 0.5], ["O", "4i", 0, 0, 0.1554]], "relaxed_in": "r²SCAN", "starting_structure": "a calculated one, made by putting other elements into a structure from the Materials Project or the Crystallography Open Database and relaxing it with the learned potential PET-OMat"}, "values": {"net_doping_per_cm3": [1e+18, 1e+19, 1e+20, 1e+21], "seebeck_coefficient_microvolt_per_K": {"300 K": [-578, -381, -197, -57], "600 K": [-672, -474, -279, -100], "900 K": [-715, -517, -320, -129]}, "seebeck_coefficient_with_scattering_by_density_of_states_microvolt_per_K": {"300 K": [-509, -314, -140, -50], "600 K": [-622, -425, -236, -93], "900 K": [-686, -488, -295, -129]}, "seebeck_coefficient_by_axis_microvolt_per_K": {"a": {"300 K": [-679, -482, -287, -80], "600 K": [-741, -542, -341, -125], "900 K": [-763, -564, -364, -154]}, "b": {"300 K": [-576, -379, -195, -55], "600 K": [-668, -470, -275, -98], "900 K": [-712, -514, -317, -127]}, "c": {"300 K": [-541, -344, -158, -13], "600 K": [-614, -416, -220, -38], "900 K": [-650, -452, -254, -60]}}, "conductivity_over_relaxation_time_1e18_per_ohm_m_s": {"300 K": [0.068, 0.68, 6.8, 65], "600 K": [0.067, 0.67, 6.6, 64], "900 K": [0.065, 0.65, 6.5, 63]}, "conductivity_over_relaxation_time_by_axis_1e18_per_ohm_m_s": {"a": {"300 K": [0.0064, 0.066, 0.83, 20], "600 K": [0.013, 0.13, 1.4, 20], "900 K": [0.017, 0.17, 1.7, 21]}, "b": {"300 K": [0.19, 1.9, 19, 170], "600 K": [0.18, 1.8, 18, 170], "900 K": [0.18, 1.8, 17, 170]}, "c": {"300 K": [0.0068, 0.067, 0.6, 2.6], "600 K": [0.0046, 0.045, 0.42, 2.2], "900 K": [0.0033, 0.033, 0.31, 1.9]}}, "undoped_seebeck_coefficient_microvolt_per_K": {"900 K": -674}, "undoped_seebeck_coefficient_with_scattering_by_density_of_states_microvolt_per_K": {"900 K": -822}, "undoped_seebeck_coefficient_by_axis_microvolt_per_K": {"a": {"900 K": -666}, "b": {"900 K": -669}, "c": {"900 K": -1038}}, "undoped_conductivity_over_relaxation_time_1e18_per_ohm_m_s": {"900 K": 0.00068}, "undoped_conductivity_over_relaxation_time_by_axis_1e18_per_ohm_m_s": {"a": {"900 K": 0.00018}, "b": {"900 K": 0.0018}, "c": {"900 K": 2.9e-05}}, "undoped_carriers_of_each_sign_per_cm3": {"900 K": 8500000000000000.0}, "fermi_level_above_the_conduction_band_bottom_eV": {"300 K": [-0.1, -0.04, 0.03, 0.18], "600 K": [-0.27, -0.15, -0.02, 0.17], "900 K": [-0.45, -0.27, -0.09, 0.16]}, "conductivity_mass_in_electron_masses": {"300 K": [0.41, 0.41, 0.42, 0.43], "600 K": [0.42, 0.42, 0.42, 0.44], "900 K": [0.43, 0.43, 0.43, 0.45]}, "seebeck_mass_in_electron_masses": {"300 K": [1.9, 1.9, 2.0, 1.9], "600 K": [2.0, 2.0, 2.0, 1.8], "900 K": [1.9, 1.9, 1.8, 1.7]}, "highest_power_factor_over_relaxation_time_1e10_W_per_m_K2_s": {"300 K": 32, "600 K": 75, "900 K": 110}, "doping_at_that_power_factor_per_cm3": {"300 K": 3e+20, "600 K": 5e+20, "900 K": 6e+20}, "seebeck_coefficient_at_that_power_factor_microvolt_per_K": {"300 K": -122, "600 K": -154, "900 K": -166}, "gap_of_these_bands_eV": 1.71}, "ground_state": {"method": "r²SCAN", "program": "dft", "energy_above_hull_meV_per_atom": 0, "magnetic_order": "none"}, "notes_on_the_results": {"notes": ["The bands are r²SCAN's, corrected by a fit to HSE06's own levels at 64 k-points. Near the edges the fit misses a point that is left out of it by about 4 meV, on average.", "The bands have a gap of 1.71 eV, against a gap of 0.40 eV in r²SCAN with spin–orbit coupling.", "Within 0.3 eV of their bottom, the conduction bands have minima at the zone-boundary point k = (0, 0, 1) (one valley) and at the zone-boundary point k = (0.5, 0.5, 0) (2 valleys, 0.06 eV higher). Here k is in the reciprocal axes of the conventional cell. Valleys with a barrier of under 15 meV between them count as one.", "The undoped values hang on the gap, and the coefficient above all on the assumption that electrons and holes have the same relaxation time. At 900 K they hold only for a perfect crystal, since a real one's defects can outnumber so few carriers. At 900 K the coefficient can be tens of μV/K off, since the sums count no state over 18 kT from the Fermi level. At 300 and 600 K the gap is too wide for the sums to give them.", "The values without an axis are for grains of all orientations side by side. It can conduct under 5% as well along a and along c as it does at best, so the coefficient there is of little use.", "The remaining notes are on the crystal's structure and ground state.", "In r²SCAN, a gap as narrow as this crystal's is often half the real one, or less."]}, "run_times": {"this_property": ["r²SCAN+SOC single point with band energies, 7 runs (6 atoms, 200 k-points): from 7 s (bands at 17 k-points) to 16 s (bands at 125 k-points) on 16 vCPUs (AMD EPYC), summing to 78 s.", "r²SCAN+SOC single point with band energies, 3 runs (6 atoms, 200 k-points): from 11 s (bands at 5 k-points) to 13 s (bands at 10 k-points) on 4 vCPUs (AMD EPYC), summing to 36 s.", "Gaussian-process model of a hybrid's correction to the bands, 3 runs: 1 to 2 s each on 4 vCPUs (AMD EPYC), summing to 4 s.", "HSE06+SOC single point with band energies, 2 runs (6 atoms, 64 k-points, light settings): 38 s (bands at 20 k-points) and 42 s (bands at 27 k-points) on 16 vCPUs (AMD EPYC).", "BoltzTraP2, band interpolation and Boltzmann transport (6 atoms, 4 bands, 750 irreducible k-points): 35 s on 4 vCPUs (AMD EPYC).", "BoltzTraP2, band interpolation and search for valleys (6 atoms, 4 bands, 750 irreducible k-points): 32 s on 4 vCPUs (AMD EPYC).", "Together these used 49 vCPU-minutes."]}}